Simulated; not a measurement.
{"formula": "Mg3ZnO4", "space_group": "Cm", "property": "point defect", "of": {"defect": "Li on Mg's site", "site": ["Mg", "2a", 0.2488, 0, 0.915]}, "method": {"name": "HSE06 supercell at one k-point, with the atoms held where r²SCAN left them after a search in PBEsol, and corrected for its size", "program": "VASP 6.6.1, with our DFT code for the band gap and the permittivities, and pydefect 0.10.1 for the correction", "known_error": "Only two deep acceptors' levels were checked, which were 0.06 and 0.13 eV deeper than measured; it binds localised holes less deeply than our study in r²SCAN, by up to 2 eV in the widest gaps."}, "notes": ["Only the nearest neighbours are listed, so longer bonds may be left out.", "The remaining notes are on the crystal's structure and ground state.", "The gap in r²SCAN is typically 20 to 30% too narrow, by our tests."], "caution": "Some of these results are doubtful; see the notes after them.", "structure": {"cell": {"a": 11.656, "b": 3.274, "c": 5.655, "beta": 119}, "sites": [["Mg", "2a", 0, 0, 0], ["Mg", "2a", 0.2488, 0, 0.915], ["Mg", "2a", 0.498, 0, 0.5028], ["Zn", "2a", 0.7461, 0, 0.4172], ["O", "2a", 0.0554, 0, 0.723], ["O", "2a", 0.3032, 0, 0.3046], ["O", "2a", 0.5503, 0, 0.2197], ["O", "2a", 0.8053, 0, 0.8086]], "relaxed_in": "r²SCAN", "starting_structure": "an ordered model of a disordered alloy, made by putting other elements into a structure from the Materials Project or the Crystallography Open Database and relaxing it with the learned potential PET-OMat"}, "values": {"host_band_gap_eV": 4.32, "stable_charges": [0, -1], "further_charges_may_be_stable": true, "transition_levels": [{"charges": "0/-1", "above_valence_band_eV": 0.82, "below_conduction_band_eV": 3.5}]}, "ground_state": {"method": "r²SCAN", "program": "our DFT code", "energy_above_hull_meV_per_atom": 82, "magnetic_order": "none"}, "notes_on_the_results": {"notes": ["Charges from +1 to −1 were calculated, in a supercell of 72 atoms whose images lie 9.8 Å apart. There, at one mean-value k-point, away from Γ, VASP relaxed eleven defect structures with PBEsol, and then, with r²SCAN, the best at each charge that the defect held. A relaxation stops, often at its first step in the second functional, once it is predicted to gain under 4 meV more in the first or 8 meV in the second, and that gain is counted. One that runs out of steps may have up to 50 meV left. The size correction (after Kumagai and Oba) uses a static permittivity of 5.9 to 7.2 by axis. Of three sites it is on the one that is lowest at a charge of −1, by 0.02 and 0.02 eV in PBEsol. Its other charges were started only there, and on another site its levels may differ.", "VASP then ran HSE06 on two of the defect's structures and on the perfect cell, with the atoms held. Those are the states that were stable in r²SCAN or might become so, and the hybrid hasn't tested any other charge. The valence-band top is the perfect cell's highest level, moved by r²SCAN's step from its k-point to the true top, and the gap of 4.3 eV is HSE06's by our DFT code.", "As the Fermi level rises through the gap, the defect's charge goes from 0 to −1. (0/−1) lies 0.82 eV above the valence-band top and 3.50 eV below the conduction-band bottom. No positive state was found to be stable in the gap (but no starting structure put a second hole into the first one's distortion).", "Counting from the valence-band top, the study from r²SCAN's energies, in the same gap, has (0/−1) at 1.52 eV. That study's energy at a charge of 0 isn't plain r²SCAN's, whose self-interaction tends to spread a carrier. The trapped hole's energy is taken from its orbital, as calculated in the same structure without that carrier.", "At a charge of −1, it has 4 O at 1.98 to 2.01 Å, where Mg had 4 O at 1.97 Å. At a charge of 0, with one unpaired electron and 75% of the atoms' spin on one O, it has 3 O at 1.91 Å, where Mg had 4 O at 1.97 Å.", "With self-interaction taken out, the study in r²SCAN traps a hole 1.52 eV from the valence-band top, at a charge of 0. Methods can differ by half an eV or more on such a carrier, even on one structure.", "HSE06 often makes so wide a gap too narrow, by a few tenths of an eV or, in the widest, by over 2 eV, so levels may lie further from one edge or both than is given, and one just inside the true gap may be missed.", "The remaining notes are on the crystal's structure and ground state.", "Another structure of this formula, one from the Materials Project in space group Pm-3m, lies 60 meV per atom below the crystal."]}, "run_times": {"this_property": ["Our DFT code, r²SCAN single point (8 atoms, 96 k-points): 5 s on 4 vCPUs (AMD EPYC).", "Our DFT code, HSE06 single point (8 atoms, 48 k-points): 14 s on 16 vCPUs (AMD EPYC).", "Our DFT code, r²SCAN single point with band energies (8 atoms, 225 k-points, bands at 4 k-points): 7 s on 4 vCPUs (AMD EPYC).", "Our DFT code, r²SCAN DFPT Γ-point phonons, permittivity and Born charges with their ground state (8 atoms, 96 k-points, further k-points of its own for the field's response): 18 s on 16 vCPUs (Intel Xeon).", "pydefect, finite-size charge corrections, 17 runs: 2 to 4 s each on 4 vCPUs, summing to 39 s.", "Its runs, timed or not, include those on the perfect crystal, and the semilocal search for the defect's structures."]}}